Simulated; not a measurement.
{"formula": "Ta2PdPt", "space_group": "Cmmm", "property": "optical response and colour of a metal", "method": {"name": "r²SCAN", "program": "dft", "known_error": "In our tests on 21 metals, its reflectance near 633 nm missed the measured one by 4 percentage points in the median, but by 19 to 28 in copper, TiN and AuAl₂, and in an earlier test by 38 in VN."}, "notes": ["The spectrum is that of independent particles, without local fields or spin–orbit coupling. The free electrons' damping isn't calculated, but taken as 0.1 eV. The transitions between bands are smeared by 0.1 eV, and their lifetimes, which would smooth peaks and dips, are left out.", "A reflectance is a flat surface's at normal incidence, and the colour is that of its mirror reflection in daylight. They and ε are means over polarisations. The film is free-standing and has that mean ε, and the sunlight is AM1.5G. The sphere is far smaller than the wavelength, and a value for a range is a mean over photon energy.", "The lowest plasmon is taken as the first energy at which ε₁ rises through zero with an ε₂ under 2, or under 5 if that zero is sharp. The strongest peak of energy loss can lie far higher. Over 8 eV ε₁ often grazes zero, so the plasmon can be many eV wide, and another zero could have counted. Its energy hasn't been tested against measurement."], "structure": {"cell": {"a": 5.606, "b": 8.19, "c": 2.803}, "sites": [["Ta", "4e", 0.25, 0.25, 0], ["Pd", "2c", 0.5, 0, 0.5], ["Pt", "2d", 0, 0, 0.5]], "relaxed_in": "r²SCAN", "starting_structure": "a calculated one from the Alexandria database"}, "values": {"unscreened_plasma_energy_of_free_electrons_eV": 6.3, "least_unscreened_plasma_energy_over_polarisations_eV": 6.17, "polarisation_of_plasmon_and_onset": "none, as they are those of the mean ε", "lowest_plasmon_eV": 14.23, "interband_onset_eV": null, "reflectance_percent": {"450 nm": 51, "550 nm": 60, "633 nm": 63, "650 nm": 63}, "permittivity_at_633_nm": {"ε1": -8.6, "ε2": 24}, "interband_ε2": {"0.5 eV": 38, "0.75 eV": 31, "1 eV": 34, "1.25 eV": 35, "1.5 eV": 35, "2 eV": 23, "3 eV": 12, "5 eV": 12}, "plasmonic_quality_−ε1/ε2_at_633_nm": 0.35, "colour_CIELAB": {"L*": 82, "a*": -1, "b*": 8, "C*": 8}, "sunlight_absorbed_by_an_opaque_piece_percent": 36, "daylight_through_a_10_nm_film_percent": 20, "width_of_hyperbolic_range_eV": 0.0, "absorption_of_a_small_sphere_in_water_um2_per_um3": {"400 to 700 nm": 16, "700 to 1350 nm": 4.4}, "mean_interband_ε2_from_800_to_2500_nm": 34}, "ground_state": {"method": "r²SCAN", "program": "dft", "energy_above_hull_meV_per_atom": 59, "magnetic_order": "none"}, "notes_on_the_results": {"notes": ["The free electrons' plasma energy is 6.30 eV (6.3 along a, 6.2 along b and 6.5 along c). The mean ε₁ first rises through zero at 3.21 eV, but with an ε₂ of 12 that is too damped to count as a plasmon. The lowest zero that is sharp, or has little loss, is the plasmon at 14.23 eV.", "The mean ε₂ of the transitions between bands is already over 1 at 0.3 eV, the lowest energy that is looked at, so no onset is given. A clear window, in which it stays under 1 just above the plasmon, is looked for only where the plasmon lies under 5 eV.", "At 633 nm, by axis, ε is −13 + 30i along a, −3.0 + 14i along b and −9.5 + 29i along c. Depending on the polarisation, it reflects 69% along a, 53% along b and 66% along c, a contrast of 16 points.", "The absorption of a small sphere of it in water has no strong, clear peak between 0.5 and 5 eV, but rises to 41 μm² per μm³ by 5 eV. The sphere's plasmon needs ε₁ near −3.5 and a small ε₂.", "From 3.73 eV to 5.94 eV, ε₁ is negative for one polarisation and positive for another, and that is the widest of several such stretches. But to count as hyperbolic it has to be larger in size than ε₂ in both, and no such range is 0.05 eV wide. Within that stretch it comes nearest at 5.28 eV, where ε is −2.6 + 11i along a, 3.1 + 13i along b and −2.7 + 11i along c."]}, "run_times": {"this_property": ["r²SCAN single point with independent-particle optics (4 atoms, 960 k-points, 480-point k-mesh for the optics, 73 bands, k·p interpolation between the k-points): 49 s on 4 vCPUs (AMD EPYC)."]}}